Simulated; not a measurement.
{"formula": "CdGa4Sb4S", "space_group": "R3m", "property": "dielectric response", "method": {"name": "r²SCAN perturbation theory for the field, and r²SCAN+rVV10 finite displacements for the vibrations, at 0 K", "program": "dft", "known_error": "In our tests against measurements, in r²SCAN, electronic permittivities of main-group and closed-shell compounds were typically 4% too high (65 crystals), and static ones under 20 were 4% off (85, mostly measured at room temperature)."}, "notes": ["In our tests on crystals that have gaps under 1.5 eV and no Pb or Bi, the electronic permittivity was up to 40% off.", "The indices and the reflectance, at normal incidence, hold well below the gap and above the vibrations, and the polarisability is by Clausius and Mossotti's relation. A single permittivity is a mean over directions, and the single index and the reflectance follow from the mean electronic permittivity. The principal indices are listed lowest first, and the birefringence is their spread.", "Tensors have x along a and y in the plane of a and b, and a Born tensor is that of the atom at its site's listed position, with a row for each direction of the field. An element's sites are numbered in the structure's order.", "The listed frequencies are harmonic, at Γ and transverse, with each degenerate set given once. Stability away from Γ wasn't calculated.", "The static permittivity is for a cell that keeps its shape, so it leaves out any part from a piezoelectric strain.", "The remaining notes are on the crystal's structure and ground state.", "The ground state's two gaps alone don't show whether spin–orbit coupling has inverted the bands.", "With spin–orbit coupling a gap in r²SCAN+rVV10 is usually too narrow, unless the bands are inverted, so it needn't be nearer the real one than the gap without."], "caution": "Some of these results are doubtful; see the notes after them.", "values": {"static_permittivity": 14.8, "electronic_permittivity": 12.7, "ionic_permittivity": 2.12, "refractive_index": 3.56, "principal_refractive_indices": [3.42, 3.634, 3.634], "birefringence": 0.214, "reflectance_below_the_gap": 0.316, "electronic_polarisability_Å3_per_formula_unit": 52.9, "static_permittivity_tensor": [[15.1, 0, 0], [0, 15.1, 0], [0, 0, 14.3]], "electronic_permittivity_tensor": [[13.2, 0, 0], [0, 13.2, 0], [0, 0, 11.7]], "born_charges_e": [{"site": "Cd", "mean": 2.35, "tensor": [[2.04, 0, 0], [0, 2.04, 0], [0, 0, 2.95]]}, {"site": "Ga1", "mean": 1.56, "tensor": [[1.62, 0, 0], [0, 1.62, 0], [0, 0, 1.45]]}, {"site": "Ga2", "mean": 2.41, "tensor": [[2.15, 0, 0], [0, 2.15, 0], [0, 0, 2.92]]}, {"site": "Ga3", "mean": 1.54, "tensor": [[1.65, 0, 0], [0, 1.65, 0], [0, 0, 1.31]]}, {"site": "Ga4", "mean": 1.65, "tensor": [[1.68, 0, 0], [0, 1.68, 0], [0, 0, 1.58]]}, {"site": "Sb1", "mean": -1.56, "tensor": [[-1.61, 0, 0], [0, -1.61, 0], [0, 0, -1.45]]}, {"site": "Sb2", "mean": -1.51, "tensor": [[-1.57, 0, 0], [0, -1.57, 0], [0, 0, -1.38]]}, {"site": "Sb3", "mean": -1.75, "tensor": [[-1.89, 0, 0], [0, -1.89, 0], [0, 0, -1.47]]}, {"site": "Sb4", "mean": -1.59, "tensor": [[-1.7, 0, 0], [0, -1.7, 0], [0, 0, -1.36]]}, {"site": "S", "mean": -3.1, "tensor": [[-2.37, 0, 0], [0, -2.37, 0], [0, 0, -4.56]]}], "infrared_active_frequencies_cm-1": [30, 36, 43, 45, 79, 88, 139, 162, 178, 201, 210, 223, 224, 224, 226, 228, 232, 333], "permittivity_that_each_adds": [0.04, 0.0, 0.01, 0.0, 0.07, 0.0, 0.07, 0.0, 0.11, 0.46, 0.02, 0.04, 0.03, 0.01, 0.18, 0.05, 0.64, 0.38], "other_optical_frequencies_cm-1": [], "highest_polar_longitudinal_frequency_cm-1": 350}, "structure": {"cell": {"a": 4.289, "c": 52.38}, "sites": [["Cd", "3a", 0, 0, 0], ["Ga", "3a", 0, 0, 0.1961], ["Ga", "3a", 0, 0, 0.3946], ["Ga", "3a", 0, 0, 0.5969], ["Ga", "3a", 0, 0, 0.7952], ["Sb", "3a", 0, 0, 0.1455], ["Sb", "3a", 0, 0, 0.5463], ["Sb", "3a", 0, 0, 0.7446], ["Sb", "3a", 0, 0, 0.9471], ["S", "3a", 0, 0, 0.3504]], "relaxed_in": "r²SCAN+rVV10", "starting_structure": "a calculated one, made by putting other elements into a structure from the Materials Project or the Crystallography Open Database and relaxing it with the learned potential PET-OMat"}, "ground_state": {"method": "r²SCAN+rVV10", "program": "dft", "energy_above_hull_meV_per_atom": 8, "magnetic_order": "none"}, "notes_on_the_results": {"notes": ["The least direct gap is only 0.41 eV in r²SCAN, whose gaps are usually too narrow, so the electronic permittivity and the figures that follow from it may be too large. In our tests r²SCAN's ε∞ was 7% above measurement in GaAs, but 29% in Cu₂O, whose band edge has d states.", "Of the 2.12 that the ions add to the mean permittivity, 0.64 comes from the vibration at 232 cm⁻¹ (kinetic energy 62% Ga and 34% Sb), 0.46 from that at 201 cm⁻¹ (79% S and 15% Cd) and 0.38 from that at 333 cm⁻¹ (73% S and 26% Ga). The lowest vibration that adds 0.1 or more is at 178 cm⁻¹ (45% Sb, 25% Cd and 24% Ga), and adds 0.11. The polar vibrations' mean frequency, weighted by what each adds and taken over inverse squares, is 200 cm⁻¹. That leaves out those under 79 cm⁻¹, which together add only 0.06.", "The lowest optical vibration's kinetic energy is 51% Sb, 31% Ga and 15% Cd, and the highest one's 73% S and 26% Ga.", "Spin–orbit coupling more than halves the gap in r²SCAN+rVV10, so these values, which leave it out, may be far off.", "The remaining notes are on the crystal's structure and ground state.", "In r²SCAN+rVV10, a gap as narrow as this crystal's is often half the real one, or less."]}, "run_times": {"this_property": ["r²SCAN+rVV10 finite-difference Γ-point phonons with their ground state (10 atoms, 169 k-points): 2.3 min on 16 vCPUs (AMD EPYC).", "r²SCAN DFPT permittivity and Born charges with their ground state (10 atoms, 169 k-points, 800-point k-mesh for the density and further k-points of its own for the field's response): 6.0 min on 16 vCPUs (AMD EPYC).", "Together these used 2.2 vCPU-hours."]}}